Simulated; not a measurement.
{"formula": "CuBS2", "space_group": "I-42d", "property": "quasiparticle band gap", "method": {"name": "G₀W₀ from r²SCAN with the DFT code's correction for the incomplete basis, without phonons or spin–orbit coupling, but for the values that name the coupling", "program": "The DFT code, with the basis correction from", "known_error": "In our tests on 40 compounds of Cu, G₀W₀ from r²SCAN with the basis correction and the self-energy's diagonal alone missed 26 measured band gaps by 0.3 eV on average (by 14% in the median) and by 0.8 at worst, and was too wide in 6 and too narrow in 20. It lay from 0.19 eV below to 0.78 eV above the 14 measured optical gaps, which excitons can lower, and differed from them by 7% in the median. Spin–orbit coupling was included in those tests."}, "notes": ["For the gap with spin–orbit coupling, each band edge is moved as the coupling moves it in r²SCAN.", "Excitons absorb light below this gap: by some tens of meV in a covalent semiconductor, by up to several tenths of an eV in an oxide, and by 1 to 4 eV where molecular ions or separate groups, such as NO₂⁻ or VO₄³⁻, hold them."], "values": {"band_gap_eV": 2.88, "gap_type": "direct", "valence_top_at": "Γ", "conduction_bottom_at": "Γ", "least_direct_gap_eV": 2.88, "numerical_error_eV": 0.25, "quasiparticle_weight_at_valence_top": 0.74, "quasiparticle_weight_at_conduction_bottom": 0.8, "gap_between_the_same_states_in_r²SCAN_eV": 1.95, "gap_between_the_same_states_with_bare_exchange_eV": 10.1, "band_gap_with_spin_orbit_eV": 2.87, "least_direct_gap_with_spin_orbit_eV": 2.87}, "measured": ["Measured: band gap 3.61 eV (powder, UV-Vis diffuse reflectance).", "Measured: optical gap 3.61 eV (at an unstated temperature, by diffuse reflectance, on a powder)."], "structure": {"cell": {"a": 4.988, "c": 9.041}, "sites": [["Cu", "4a", 0, 0, 0], ["B", "4b", 0, 0, 0.5], ["S", "8d", 0.303, 0.25, 0.125]], "relaxed_in": "r²SCAN", "starting_structure": "a calculated one from the Materials Project"}, "ground_state": {"method": "r²SCAN", "program": "dft", "energy_above_hull_meV_per_atom": 0, "band_gap_eV": 1.95, "magnetic_order": "none"}, "notes_on_the_results": {"notes": ["On 64 k-points, with the screening and the empty bands cut off at 100 eV, G₀W₀'s gap is an unconverged 2.42 eV between the final edge states. Extrapolating the mesh, from 32 and 64 points, changes that by +0.02 eV. The DFT code's own correction for the incomplete basis, taken from two further runs on that finer mesh, one without it and one with it and with the program's own choice of bands and screening cutoff, changes it by +0.44 eV. The numerical error is about ±0.25 eV, mostly from the basis. The basis's share of that error isn't measured for this crystal, but is taken as 40% of the correction, and at least 0.25 eV.", "The compact d levels of Cu converge very slowly with the basis in GW, so where they form a band edge, the gap rests on the DFT code's correction for that basis, and may be off by a few tenths of an eV.", "Spin–orbit coupling changes r²SCAN's gap by under 0.02 eV.", "As is usual, this G₀W₀ takes only the self-energy's diagonal, and linearises the quasiparticle equation. The weights Z are from the runs without the basis correction.", "The DFT code gives the quasiparticle levels and their correction for the basis, and our own scripts extrapolate them in k-points and interpolate them onto a denser mesh of k-points."]}, "run_times": {"this_property": ["G₀W₀@r²SCAN quasiparticle energies with their ground state, 2 runs (8 atoms, 289 bands, 100 eV screening cutoff): 2.2 min (32 k-points) and 3.8 min (4×4×4 k-mesh) on 4 vCPUs (Intel Xeon).", "r²SCAN single point with band energies (8 atoms, 75 k-points, bands at 6 k-points): 3 s on 4 vCPUs (AMD EPYC).", "G₀W₀@r²SCAN quasiparticle energies without the basis correction, with their ground state (8 atoms, 4×4×4 k-mesh, 289 bands, 100 eV screening cutoff): 36 s on 4 vCPUs (Intel Xeon).", "G₀W₀@r²SCAN quasiparticle energies with the basis correction, with their ground state (8 atoms, 4×4×4 k-mesh, 195 bands, 100 eV screening cutoff): 32 s on 4 vCPUs (Intel Xeon).", "r²SCAN+SOC single point with band energies (8 atoms, 75 k-points, with a search for the band edges): 15 s on 16 vCPUs (AMD EPYC).", "Together these used 33 vCPU-minutes."]}}